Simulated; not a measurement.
{"formula": "LaYIr2Ga4", "space_group": "Amm2", "property": "orbital make-up of the electronic states", "method": {"name": "r²SCAN, with Löwdin's projections of the states", "program": "our DFT code", "known_error": "In our tests on 61 crystals, our DFT code and VASP agreed within 0.05 eV on a centre and 1 point on a share nine times in ten, but another choice of orbitals often changes a share by 10 to 60% of itself, and typically moves a centre by 0.1 eV, or by 0.3 for an early metal's d and 0.7 for a metal's p."}, "notes": ["Our DFT code projects the states on free atoms' orbitals, made orthogonal by Löwdin's method, and our own script averages over energy, so counts and shares are approximate.", "A shell's centre is the mean energy of the middle 80% of its filled states, over all its element's atoms, and its marks are the means around their 10% and 90% points. Its count includes its share of the bonds, so a formally empty shell has one too.", "Energies are from the Fermi level, and states are counted down to −12 eV, or −17 for La 5d, Y 4d, Ga 4s and Ga 4p. A shell may have gaps between its marks, so its centre is a mean and needn't be a level. Weight in a distant band can pull a mark far out, and the centre too.", "Densities of states are of both spins, and are converged to about 5%, except beside narrow peaks and in dips. Those at the Fermi level are averaged over about 0.1 eV, so beside a steep edge they take in its tail.", "The rest of the states lies in shells that aren't named, such as most elements' outer s, or in no orbital, as between the atoms. Most metals' empty p shells aren't projected on, so their neighbours' counts and shares take in part of that weight.", "The d shells of La and Y are wide enough to take in part of the neighbours' states, so their weight in the filled states and at the Fermi level can be too high.", "The f shell of La is empty in the free atom, so its count is mixed in from other states, and its weight in the filled states and at the Fermi level depends much on the projection.", "These states are calculated without spin–orbit coupling, which would split Ir 5d."], "structure": {"cell": {"a": 7.071, "b": 4.247, "c": 10.308}, "sites": [["La", "2a", 0, 0, 0], ["Y", "2b", 0.5, 0, 0.1449], ["Ir", "2a", 0, 0, 0.2777], ["Ir", "2b", 0.5, 0, 0.8612], ["Ga", "4c", 0.2012, 0, 0.7204], ["Ga", "4c", 0.3114, 0, 0.4221]], "relaxed_in": "r²SCAN", "starting_structure": "a calculated one from the Open Quantum Materials Database"}, "values": {"filled_shells": {"La 5d": {"electrons_per_atom": 2.2, "centre_eV": -2.93, "lower_mark_eV": -7.1, "upper_mark_eV": -0.4}, "La 4f": {"electrons_per_atom": 0.2, "centre_eV": -1.9, "lower_mark_eV": -4.4, "upper_mark_eV": -0.3}, "Y 4d": {"electrons_per_atom": 1.9, "centre_eV": -2.78, "lower_mark_eV": -7.0, "upper_mark_eV": -0.3}, "Ir 5d": {"electrons_per_atom": 8.0, "centre_eV": -2.76, "lower_mark_eV": -4.6, "upper_mark_eV": -1.2}, "Ga 4s": {"electrons_per_atom": 1.1, "centre_eV": -6.73, "lower_mark_eV": -9.1, "upper_mark_eV": -2.4}, "Ga 4p": {"electrons_per_atom": 2.1, "centre_eV": -3.18, "lower_mark_eV": -7.5, "upper_mark_eV": -0.5}}, "states_at_the_fermi_level_per_eV_per_atom": 0.65, "mean_states_per_eV_per_atom_in_ranges_from_the_fermi_level": {"−1.5 to 0 eV": 0.57, "−0.3 to 0 eV": 0.56, "0 to 0.3 eV": 0.7, "0 to 1.5 eV": 0.36}, "shares_at_the_fermi_level_percent": {"Ga 4p": 36, "Ir 5d": 17, "La 5d": 17, "Y 4d": 17, "Ga 4s": 4, "La 4f": 1, "the rest": 7}, "states_at_the_fermi_level_per_eV_per_atom_of_its_element": {"La 5d": 0.9, "La 4f": 0.074, "Y 4d": 0.87, "Ir 5d": 0.45, "Ga 4s": 0.052, "Ga 4p": 0.46}}, "ground_state": {"method": "r²SCAN", "program": "our DFT code", "energy_above_hull_meV_per_atom": 63, "magnetic_order": "none"}, "notes_on_the_results": {"notes": ["Within 1.5 eV of the Fermi level the density of states, per eV and atom and averaged over about 0.1 eV, is highest (0.73) at −1.30 eV. Within 1.5 eV of the Fermi level it is lowest (0.18) at +1.15 eV."]}, "run_times": {"this_property": ["Our DFT code, r²SCAN single point with density of states (8 atoms, 405 k-points, 2,890-point k-mesh for the density of states): 54 s on 16 vCPUs (AMD EPYC)."]}}